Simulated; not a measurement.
{"formula": "Ba5Au2N2", "space_group": "C2/m", "property": "Mössbauer parameters", "of": {"nucleus": "197Au"}, "method": {"name": "r²SCAN+rVV10", "program": "dft", "known_error": "Those of linear gold(I) were 11 to 38% too small, and those of square-planar gold(III) up to 1.9 mm/s off, most of all where the measured one is near zero."}, "notes": ["Spin–orbit coupling is left out, which can move the gradients at and beside Au. In our tests it moved some heavy elements' by next to nothing, and Bi's in Bi₂Se₃ by over half.", "The line was fitted to shifts from −1.47 to +2.45 mm/s, so one outside that range may be further off."], "structure": {"cell": {"a": 17.166, "b": 4.614, "c": 7.659, "beta": 95.3}, "sites": [["Ba", "2a", 0, 0, 0], ["Ba", "4i", 0.1218, 0, 0.6035], ["Ba", "4i", 0.3193, 0, 0.9144], ["Au", "4i", 0.479, 0, 0.6729], ["N", "4i", 0.1582, 0, 0.9158]], "relaxed_in": "r²SCAN+rVV10", "starting_structure": "a calculated one from the Alexandria database"}, "values": {"sites": {"Au": {"isomer_shift_mm_per_s": null, "quadrupole_splitting_mm_per_s": -1.25, "Vzz_1e21_V_per_m2": -11.7, "asymmetry": 0.2, "Vzz_axis": "towards a neighbouring Au"}}}, "ground_state": {"method": "r²SCAN+rVV10", "program": "dft", "energy_above_hull_meV_per_atom": 60, "magnetic_order": "none", "kind_of_order_is_decided_in_this_method": false}, "notes_on_the_results": {"notes": ["The parameters are for atoms at rest. Velocities are for the γ ray of 77.3 keV. The splitting has the sign of eQVzz, for the ground level's tabulated quadrupole moment Q of +547 mb (Stone, IAEA, INDC(NDS)-0833, 2021).", "At Au the isomer shift comes out as +7.71 mm/s.", "By Löwdin's projections in the DFT code, Au's d orbitals hold 9.74 electrons, and dxy + dx²−y² − (dxz + dyz)/2 − dz² is +0.01, with z along the axis of Vzz. These counts move charge from anions to cations, so they compare only between sites with like neighbours, and to about 0.03 electron. A positive imbalance makes Vzz more positive, but uneven p orbitals, which aren't counted, often outweigh it.", "The isomer shift is against a source in Pt, from the density at the nucleus by a straight line that is fitted to the measured shifts of 12 sites. It misses those by nearly a fifth of their range, so the shift isn't given as a value."]}, "run_times": {"this_property": ["r²SCAN+rVV10 single point with electric field gradients (9 atoms, 1,440 k-points): 2.6 min on 16 vCPUs (Intel Xeon).", "r²SCAN+rVV10 single point with electric field gradients on a coarser k-mesh as a check (9 atoms, 588 k-points): 94 s on 4 vCPUs (Intel Xeon).", "r²SCAN+rVV10 single point (9 atoms, 360 k-points): 22 s on 16 vCPUs (AMD EPYC).", "Together these used 54 vCPU-minutes."]}}